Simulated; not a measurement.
{"title": "Condensation, on amorphous SiO₂ with 4.1 OH per nm²: first YCp₃ binds at O–H and loses Cp as CpH; then H₂O replaces the grafted group's Cp with OH, releasing CpH (twice); and in this step the grafted group loses OH as H₂O to another O–H", "sort": "condensation", "process": "Steps of this sort occur in a film's cross-linking during atomic layer deposition. These molecules and this surface are one of many combinations that were calculated for comparison, and need not be a working process.", "equation": "O–H* + O–Y(OH)₂* → (O)₂Y(OH)* + H₂O", "notation": "A star marks what is bound to the surface. The atoms before a grafted atom count the surface's hydrogens that its ligands have taken, and it may be bonded to more. Cp is cyclopentadienyl.", "surface": "amorphous SiO₂ with 4.1 OH per nm², carrying the product of O–H* + YCp₃ → O–Y(C₅H₅)₂* + CpH, and then of O–Y(C₅H₅)₂* + H₂O → O–Y(C₅H₅)(OH)* + CpH, and then of O–Y(C₅H₅)(OH)* + H₂O → O–Y(OH)₂* + CpH. Its Y atom is bonded to two O and one OH of the face's own", "molecules": ["YCp₃, tris(cyclopentadienyl)yttrium", "H₂O, water"], "series": [{"series": "on several surfaces: first YCp₃ binds at X–H and loses Cp as CpH; then H₂O replaces the grafted group's Cp with OH, releasing CpH (twice); and in this step the grafted group loses OH as H₂O to another X–H", "what_changes": "the surface", "here": "amorphous SiO₂ with 4.1 OH per nm²"}, {"series": "on amorphous SiO₂ with 4.1 OH per nm²: first M(C₅H₅)₃ binds at O–H and loses Cp as CpH; then H₂O replaces the grafted group's Cp with OH, releasing CpH (twice); and in this step the grafted group loses OH as H₂O to another O–H", "what_changes": "the central atom M", "here": "Y"}], "method": {"slab": "The slab was cut from a glass that the learned potential PET-MAD-S 1.6 quenched from the melt, and that r²SCAN+rVV10 relaxed to zero stress. Its lower part is held, and the cut bonds there are capped with H or OH. That potential chose which silanols to condense, and annealed the top, and r²SCAN+rVV10 then chose among several forms. This is one patch of 1.5 nm² of one glass, whose sites differ from each other and from other patches'. It has strained small rings, and hollows about 5 Å deep. The first exchange was kept to silanols with another Si's within 3.2 Å, so that a second is in reach. For this record DFT relaxed all but the 34 held atoms of the slab's 105 (YSi₂₉H₁₃O₆₂), in a periodic cell of 12.05 by 12.04 Å at 91° (1.45 nm²) that is 27.5 Å high. Any DFT that went into making the slab beforehand, as for its lattice constants, was done in our DFT code, another plane-wave PAW code.", "dft": "Plane-wave PAW DFT in VASP 6.6.1, with a cutoff of 500 eV, the Γ point alone, Gaussian smearing of 0.01 eV and a dipole correction. Each gas is one molecule in a box, at the same cutoff. The PAW datasets are VASP's H_GW, O_GW_new, Si and Y_sv, whose projectors are applied in real space on slabs. Structures were converged on r²SCAN+rVV10's own forces, to 0.03 eV/Å unless a doubt says otherwise, by our optimiser, in which a learned potential only chooses the next point. Each energy is then a single point from a fresh start, with its total moment held at a whole number. Where a closed shell on a slab had orbitals that polarise easily, or a narrow gap, a start with opposed moments was tried too, and a triplet if that won, if the gap was narrow or, in r²SCAN+rVV10, if one atom had filled and empty levels close together. A molecule with a small gap was tried at other total moments. Other methods began from r²SCAN+rVV10's moments, and on a slab kept an open shell's total. The lowest state is given, and that search can miss a lower one. The values in HSE06-D3(BJ), rev-vdW-DF2 and RPBE are such single points on r²SCAN+rVV10's structures, and not those methods' own minima or saddles. RPBE has no dispersion term, so can put a state that dispersion binds, as it does a large adsorbed molecule, far too high. Short launches in RPBE start each run, seed its spins, and print the charges of r²SCAN+rVV10's orbitals, which they then hold still. Their energies and forces, of which VASP can warn, aren't used.", "search": "Paths were searched with the potential PET-MAD (PET-MAD-S 1.6, learned from r²SCAN without spin), with D3(BJ) added. From 4 choices of reacting atoms it relaxed 213 poses with the bonds half made, tried to climb from 32 of them to saddles, and drove the bonds from 20 other starts, and found 48 paths, repeats included. The choices were of these sorts: at an OH bonded to one Si and one Y, with that group's own hydrogen; at an OH bonded to one Si, with that group's own hydrogen; at an OH bonded to one Si and one Y, with the proton of a neighbour, an OH bonded to one Si. A second learned potential made 146 further searches for saddles. 6 of the lowest paths were then tried in DFT. The record gives one that runs downhill from the gas if there is one, and otherwise the lowest, preferring those without side reactions. Each saddle has a negative curvature in DFT, and was followed down on both sides. A lower path, or another reaction altogether, may exist.", "zero_point_terms": "They are harmonic, from the vibrations of 13 atoms at and around the reacting bonds, with all the others held. Each is for r²SCAN+rVV10's own states, and needn't suit a method whose value is between others. DFT's are from central differences of 0.03 Å, which soften the turning of an X–H, so that a free H₂'s or HF's reads up to about 200i cm⁻¹. "}, "known_errors": ["This sort of step hasn't been checked against measurements. Where 17 of our saddles' energies from the gas were set against experiments, mostly for small molecules on silicon and metals, r²SCAN+rVV10 was off by 0.38 eV on average (70% of their mean size), and too low in 16. On the same structures the error was 0.30 eV (55%) in rev-vdW-DF2, 0.28 eV (51%) in RPBE. These checks, and any counts of repeated searches, are from calculations in our DFT code, another code. On our DFT code's structures for 81 cases, VASP's barriers and energies differed from that code's by a mean 0.016 eV in r²SCAN+rVV10 (1.4% of their mean size), by 0.009 eV or less in HSE06-D3(BJ) and RPBE (under 1%), and by 0.031 eV in rev-vdW-DF2 (3%). In the 38 quickest of 64 cases that were repeated whole, r²SCAN+rVV10's values differed by a median 0.013 eV (1%). But three of those searches ended with another path or site, and had values up to fourfold, or 1.5 eV, apart.", "In 97 random steps of this kind, searched with one potential, a second search with twice the tries found a path more than 0.1 eV lower, or one with no barrier, in 16, where barriers averaged 0.9 eV. Three slower ones hadn't ended, and neither search can find a mechanism that wasn't among its routes.", "In our DFT code, a finer k-mesh moved barriers and reaction energies by under 0.01 eV on average (under 1%), and by 0.17 eV at most.", "Energies are electronic ones, extrapolated to no smearing, with no zero-point, thermal or entropy terms and no spin–orbit coupling. They hold for this slab and coverage, and the slab's size wasn't varied for this case."], "doubts": ["Some of these results are doubtful; see the notes after them."], "reacting_bonds": {"site_and_mechanism": "at an OH bonded to one Si, with that group's own hydrogen", "bonds_to_form": ["H93–O104", "Y100–O92"], "bonds_to_break": ["O92–H93"], "bonds_free_to_break_or_stay": ["Y100–O104"]}, "outcome": "One saddle was found on the path. The path's largest rise is from the path's end to the products apart.", "values": [{"quantity": "barrier", "definition": "The energy of the saddle less that of the path's start. In HSE06-D3(BJ), rev-vdW-DF2 and RPBE, another of the path's saddles or minima gives a larger value, which is the one given.", "eV": {"r²SCAN+rVV10": 0.12, "HSE06-D3(BJ)": 0.19, "rev-vdW-DF2": 0.17, "RPBE": 0.3}, "agreement": "The slab's 3 methods with dispersion span 0.07 eV, or 58% of r²SCAN+rVV10's value.", "zero_point_term_to_add_eV": {"r²SCAN+rVV10": -0.05}}, {"quantity": "reverse barrier", "definition": "The energy of the saddle less that of the path's end.", "eV": {"r²SCAN+rVV10": 0.25, "HSE06-D3(BJ)": 0.25, "rev-vdW-DF2": 0.23, "RPBE": 0.22}, "agreement": "The slab's 3 methods with dispersion span 0.02 eV, or 8% of r²SCAN+rVV10's value.", "zero_point_term_to_add_eV": {"r²SCAN+rVV10": -0.11}}, {"quantity": "largest rise", "definition": "Each method's own largest rise from one state to a later one, between the reactants and the products, among the states that it calculated. In r²SCAN+rVV10 it's from the path's end to the products apart.", "eV": {"r²SCAN+rVV10": 0.98, "HSE06-D3(BJ)": 0.89, "rev-vdW-DF2": 0.89, "RPBE": 0.67}, "agreement": "The slab's 3 methods with dispersion span 0.09 eV, or 9% of r²SCAN+rVV10's value.", "zero_point_term_to_add_eV": {"r²SCAN+rVV10": -0.1}}, {"quantity": "reaction energy", "definition": "The energy of the products apart less that of the surface before the step. It's negative where the step releases energy. The surface after was relaxed from this path's end, and may not be in its lowest form.", "eV": {"r²SCAN+rVV10": 0.84, "HSE06-D3(BJ)": 0.83, "rev-vdW-DF2": 0.84, "RPBE": 0.67}, "agreement": "The slab's 3 methods with dispersion agree on the sign, and span 0.01 eV, or 1% of r²SCAN+rVV10's value. RPBE, without dispersion, has the same sign as r²SCAN+rVV10.", "zero_point_term_to_add_eV": {"r²SCAN+rVV10": -0.06}}, {"quantity": "reaction energy before anything leaves", "definition": "The energy of the path's end less that of the surface before the step.", "eV": {"r²SCAN+rVV10": -0.14, "HSE06-D3(BJ)": -0.06, "rev-vdW-DF2": -0.06, "RPBE": 0.08}, "agreement": "The slab's 3 methods with dispersion agree on the sign, and span 0.08 eV, or 57% of r²SCAN+rVV10's value. RPBE, without dispersion, has the opposite sign to r²SCAN+rVV10.", "zero_point_term_to_add_eV": {"r²SCAN+rVV10": 0.04}}, {"quantity": "desorption energy of what leaves", "definition": "The energy of the products apart less that of the path's end. It includes the surface's relaxation afterwards, and no barrier to it was searched for.", "eV": {"r²SCAN+rVV10": 0.98, "HSE06-D3(BJ)": 0.89, "rev-vdW-DF2": 0.89, "RPBE": 0.59}, "agreement": "The slab's 3 methods with dispersion agree on the sign, and span 0.09 eV, or 9% of r²SCAN+rVV10's value. RPBE, without dispersion, has the same sign as r²SCAN+rVV10.", "zero_point_term_to_add_eV": {"r²SCAN+rVV10": -0.1}}], "rate_constants": {"about": "log₁₀ of rates in s⁻¹ over one saddle at one site, by harmonic transition-state theory. Each takes its method's energies, and r²SCAN+rVV10's quantum vibrations of the atoms that the zero-point terms cover, with those under 50 cm⁻¹ raised to that. The spread is that of the methods with dispersion. It isn't the whole error, since tunnelling, other paths, anharmonic motion and the other atoms' entropy are left out. None is given where a barrier is too low for the theory, or from a molecule that the method binds by under 3kT. They haven't been checked against measurements, and aren't rates of growth or etching.", "tables": [{"of": "From the path's start over the saddle. In HSE06-D3(BJ), rev-vdW-DF2 and RPBE another saddle or minimum gives a larger rise, so there the step is probably slower. The products lie above this saddle, so the whole step can be far slower.", "rates": [{"celsius": 100, "log10_per_second": {"r²SCAN+rVV10": 11.2, "HSE06-D3(BJ)": 10.9, "rev-vdW-DF2": 11.1, "RPBE": 10.2}, "spread_in_decades": 0.3}, {"celsius": 200, "log10_per_second": {"r²SCAN+rVV10": 11.3, "HSE06-D3(BJ)": 11.1, "rev-vdW-DF2": 11.3, "RPBE": 10.6}, "spread_in_decades": 0.2}, {"celsius": 300, "log10_per_second": {"r²SCAN+rVV10": 11.4, "HSE06-D3(BJ)": 11.2, "rev-vdW-DF2": 11.4, "RPBE": 10.8}, "spread_in_decades": 0.2}, {"celsius": 400, "log10_per_second": {"r²SCAN+rVV10": 11.5, "HSE06-D3(BJ)": 11.3, "rev-vdW-DF2": 11.5, "RPBE": 10.9}, "spread_in_decades": 0.2}]}, {"of": "Backwards from the path's end over the saddle. The molecule can desorb instead, so this doesn't rank gases by how readily they react.", "rates": [{"celsius": 100, "log10_per_second": {"r²SCAN+rVV10": 10.8, "HSE06-D3(BJ)": 10.8, "rev-vdW-DF2": 11.1, "RPBE": 11.2}, "spread_in_decades": 0.3}, {"celsius": 200, "log10_per_second": {"r²SCAN+rVV10": 11.2, "HSE06-D3(BJ)": 11.2, "rev-vdW-DF2": 11.5, "RPBE": 11.5}, "spread_in_decades": 0.3}, {"celsius": 300, "log10_per_second": {"r²SCAN+rVV10": 11.5, "HSE06-D3(BJ)": 11.5, "rev-vdW-DF2": 11.7, "RPBE": 11.8}, "spread_in_decades": 0.2}, {"celsius": 400, "log10_per_second": {"r²SCAN+rVV10": 11.7, "HSE06-D3(BJ)": 11.7, "rev-vdW-DF2": 11.9, "RPBE": 11.9}, "spread_in_decades": 0.2}]}]}, "notes": ["A separate search over sites and conformers found no product of this equation alone that lies more than 0.05 eV below this path's.", "HSE06-D3(BJ)'s exact exchange is on VASP's coarser grid (PRECFOCK = Fast). "], "states": {"about": "All of these are r²SCAN+rVV10's, unless a key names another method. An atom's number is its place in the cell, and a bonded neighbour is any atom within about 1.3 times the sum of the covalent radii, which at a saddle can be a mere contact. Energies count from the surface before the step, with any arriving gas far away. An imaginary wavenumber is from DFT's curvature along a direction that the optimiser's model gave, so its size is roughly a lower limit. Stiff vibrations are the harmonic ones above 1300 cm⁻¹, of the atoms around the reacting bonds alone. A slab's gap and edges are those of the whole thin slab at its k-points, surface states and underside included, so they aren't the material's own. Where a molecule has no bound empty level, its LUMO is a state of its box. The dipole is the whole cell's, and is positive where its positive end is on top. Bader's charges are from VASP's smooth valence density, in basins that critic2 found, and in tests lay up to 0.23 e from those of our DFT code (about 6% of Si's, and 10% of H's). ", "in_order": [{"state": "the surface before the step", "is": "a minimum", "energy_eV": 0.0, "lengths_Å": {"H93–O104": 5.93, "Y100–O92": 4.05, "O92–H93": 0.96, "Y100–O104": 2.0}, "stiff_vibrations_per_cm": [1605, 3383, 3645, 3689, 3824, 3932], "bonded_neighbours_Å": {"O92": "H93 0.96, Si71 1.65", "H93": "O92 0.96", "Y100": "O104 2.00, O98 2.20, O97 2.22, O96 2.33, O101 2.34", "O104": "H105 0.95, Y100 2.00"}, "bader_charges_e": {"O92": -1.46, "H93": 0.68, "Y100": 2.29, "O104": -1.39}, "gap_eV": {"r²SCAN+rVV10": 5.18, "HSE06-D3(BJ)": 6.25}, "band_edges_from_the_vacuum_eV": {"r²SCAN+rVV10": {"highest_filled": -7.12, "lowest_empty": -1.94}, "HSE06-D3(BJ)": {"highest_filled": -8.02, "lowest_empty": -1.77}}, "dipole_e_Å": -0.45}, {"state": "the path's start", "is": "a minimum", "energy_eV": -0.02, "lengths_Å": {"H93–O104": 2.2, "Y100–O92": 2.57, "O92–H93": 0.97, "Y100–O104": 2.07}, "stiff_vibrations_per_cm": [1582, 3427, 3699, 3734, 3849, 3903], "bonded_neighbours_Å": {"O92": "H93 0.97, Si71 1.64, Y100 2.57", "H93": "O92 0.97", "Y100": "O104 2.07, O98 2.14, O97 2.24, O101 2.38, O96 2.50, O92 2.57", "O104": "H105 0.96, Y100 2.07"}, "bader_charges_e": {"O92": -1.53, "H93": 0.72, "Y100": 2.3, "O104": -1.37}, "gap_eV": {"r²SCAN+rVV10": 5.6, "HSE06-D3(BJ)": 6.6}, "dipole_e_Å": 0.15}, {"state": "the saddle", "is": "a saddle", "energy_eV": 0.1, "lengths_Å": {"H93–O104": 1.35, "Y100–O92": 2.46, "O92–H93": 1.11, "Y100–O104": 2.25}, "angles_deg": {"O92–H93–O104": 148, "Y100–O104–H93": 78, "H93–O92–Y100": 72, "O104–Y100–O92": 60}, "imaginary_wavenumber_per_cm": 359, "stiff_vibrations_per_cm": [1594, 1844, 3498, 3683, 3797, 3838], "bonded_neighbours_Å": {"O92": "H93 1.11, Si71 1.62, Y100 2.46", "H93": "O92 1.11, Y100 2.37", "Y100": "O98 2.15, O97 2.19, O104 2.25, O101 2.38, O96 2.40, O92 2.46, H93 2.37", "O104": "H105 0.96, Y100 2.25"}, "bader_charges_e": {"O92": -1.53, "H93": 0.68, "Y100": 2.31, "O104": -1.37}, "gap_eV": {"r²SCAN+rVV10": 6.01, "HSE06-D3(BJ)": 6.97}, "dipole_e_Å": 0.18}, {"state": "the path's end", "is": "a minimum", "energy_eV": -0.14, "lengths_Å": {"H93–O104": 0.99, "Y100–O92": 2.22, "O92–H93": 1.84, "Y100–O104": 2.46}, "stiff_vibrations_per_cm": [1548, 1650, 3380, 3452, 3642, 3778, 3848], "bonded_neighbours_Å": {"O92": "Si71 1.60, Y100 2.22", "H93": "O104 0.99", "Y100": "O98 2.18, O97 2.22, O92 2.22, O101 2.36, O96 2.42, O104 2.46", "O104": "H105 0.97, H93 0.99, Y100 2.46"}, "bader_charges_e": {"O92": -1.54, "H93": 0.69, "Y100": 2.31, "O104": -1.34}, "gap_eV": {"r²SCAN+rVV10": 5.85, "HSE06-D3(BJ)": 6.71}, "dipole_e_Å": 0.43}, {"state": "the surface after the step", "is": "a minimum", "lengths_Å": {"Y100–O92": 2.15}, "stiff_vibrations_per_cm": [1584, 3451, 3575, 3821], "bonded_neighbours_Å": {"O92": "Si71 1.59, Y100 2.15", "Y100": "O92 2.15, O98 2.17, O97 2.19, O101 2.35, O96 2.42"}, "bader_charges_e": {"O92": -1.53, "Y100": 2.3}, "gap_eV": {"r²SCAN+rVV10": 5.65, "HSE06-D3(BJ)": 6.56}, "band_edges_from_the_vacuum_eV": {"r²SCAN+rVV10": {"highest_filled": -7.16, "lowest_empty": -1.51}, "HSE06-D3(BJ)": {"highest_filled": -8.03, "lowest_empty": -1.47}}, "dipole_e_Å": 0.22}, {"state": "the leaving gas", "is": "a molecule of H₂O", "lengths_Å": {"H93–O104": 0.96}, "stiff_vibrations_per_cm": [1634, 3779, 3883], "bonded_neighbours_Å": {"H93": "O104 0.96", "O104": "H105 0.96, H93 0.96"}, "bader_charges_e": {"H93": 0.6, "O104": -1.23}, "homo_lumo_gap_eV": {"r²SCAN+rVV10": 7.19, "HSE06-D3(BJ)": 7.96}}]}, "structures": {"about": "Positions in Å of the reacting groups and the atoms that hold them, with the vacuum along +z. The slab is periodic in its plane, so two bonded atoms may be printed a cell apart. The minima and saddles are r²SCAN+rVV10's.", "the path's start": "Si71 10.27 0.67 14.41; O92 10.89 1.33 15.78; H93 10.87 0.97 16.68; O96 8.29 5.18 15.66; O97 8.03 2.71 15.99; O98 11.23 5.14 15.79; Y100 9.98 3.60 16.59; O101 8.90 4.83 18.32; O104 10.66 2.51 18.23; H105 11.18 2.42 19.02", "the saddle": "Si71 10.27 0.71 14.47; O92 10.87 1.35 15.82; H93 10.69 1.35 16.91; O96 8.33 5.17 15.65; O97 7.95 2.72 16.00; O98 11.23 5.13 15.76; Y100 9.94 3.55 16.41; O101 10.12 4.77 18.44; O104 10.43 2.07 18.03; H105 9.82 1.60 18.61", "the path's end": "Si71 10.26 0.73 14.50; O92 10.76 1.38 15.88; H93 10.12 1.24 17.59; O96 8.39 5.08 15.60; O97 7.93 2.68 16.02; O98 11.27 5.09 15.72; Y100 10.00 3.42 16.31; O101 10.77 4.55 18.24; O104 9.74 1.90 18.22; H105 8.79 1.69 18.26"}, "notes_on_the_results": {"doubts": ["On the prepared surface one OH had gained or lost an atom, which the equations don't show.", "The step draws O96 and O92, which are to hold Y100, from 5.6 to 4.4 Å apart. Its energies include any strain of that, and may be far lower at a closer pair."]}, "run_times": ["search for the lowest product with the learned potential PET-MAD and D3(BJ), 4 runs (105 to 132 atoms): 445 to 863 s each on 16 vCPUs (AMD EPYC, Intel Xeon).", "first guesses at the step's saddles with the learned potential PET-MAD and D3(BJ), 4 runs (105 to 132 atoms): 411 to 732 s each on 16 vCPUs (AMD EPYC, Intel Xeon).", "relaxations with a learned potential, and not DFT, 4 runs (102 to 121 atoms): 15 to 64 s each on one shared H100.", "checks of the proposed structures with the learned potential PET-MAD and D3(BJ), 5 runs (105 to 132 atoms): 50 to 153 s each on 8 vCPUs (AMD EPYC, Intel Xeon).", "r²SCAN+rVV10 relaxation in VASP, with the learned potential PET-MAD choosing the steps, 20 runs (101 to 121 atoms): 272 to 1,051 s each on 32 vCPUs (AMD EPYC, Intel Xeon).", "r²SCAN+rVV10 single point in VASP, after a rough start in RPBE, 23 runs (101 to 121 atoms): 199 to 886 s each on 32 vCPUs (AMD EPYC, Intel Xeon).", "r²SCAN+rVV10 relaxation of a molecule in VASP, with the learned potential PET-MAD choosing the steps, 5 runs (3 to 31 atoms): 92 to 1,856 s each on 8 vCPUs (AMD EPYC, Intel Xeon).", "r²SCAN+rVV10 single point of a molecule in VASP, after a rough start in RPBE, 3 runs (3 to 31 atoms): 86 to 793 s each on 8 vCPUs (AMD EPYC, Intel Xeon).", "search for the step's paths with the learned potential PET-MAD and D3(BJ) (105 atoms): 3,354 s on 16 vCPUs (AMD EPYC).", "searches for saddles and their ends with a learned potential, and not DFT, 3 runs (105 atoms): 13 to 68 s each on one shared H100.", "turning groups about their bonds, with no energies: 3 s on 4 vCPUs (AMD EPYC).", "r²SCAN+rVV10 search for saddles and their ends in VASP, with the learned potential PET-MAD choosing the steps (105 atoms): 9,877 s on 32 vCPUs (AMD EPYC).", "rev-vdW-DF2 single point of a molecule in VASP, after a rough start in RPBE (3 atoms): 37 s on 8 vCPUs (Intel Xeon).", "RPBE single point of a molecule in VASP, after a rough start in RPBE (3 atoms): 15 s on 8 vCPUs (AMD EPYC).", "HSE06-D3(BJ) single point of a molecule in VASP, after a rough start in RPBE (3 atoms): 28 s on 8 vCPUs (Intel Xeon).", "rev-vdW-DF2 single point in VASP, after a rough start in RPBE, 5 runs (102 to 105 atoms): 184 to 607 s each on 16 vCPUs (AMD EPYC).", "RPBE single point in VASP, after a rough start in RPBE, 5 runs (102 to 105 atoms): 178 to 450 s each on 16 vCPUs (AMD EPYC).", "HSE06-D3(BJ) single point in VASP, after a rough start in RPBE, 5 runs (102 to 105 atoms): 404 to 488 s each on 32 vCPUs (AMD EPYC, Intel Xeon).", "r²SCAN+rVV10 force constants by finite differences in VASP, 5 runs (102 to 105 atoms): 4,038 to 19,148 s each on 32 vCPUs (AMD EPYC, Intel Xeon).", "r²SCAN+rVV10 force constants by finite differences in VASP (3 atoms): 452 s on 8 vCPUs (Intel Xeon)."]}